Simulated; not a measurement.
{"conductor": "TiC (rock salt)", "boundary": "Σ43 (335)[1-10] symmetric tilt boundary", "disorientation_deg": 60.8, "series": ["The resistance of grain boundaries in TiC (rock salt): symmetric tilt about [1-10]", "The resistance of the Σ43 (335)[1-10] symmetric tilt boundary in cubic conductors"], "method": "Landauer transmission at zero bias between two semi-infinite perfect crystals, from plane-wave PAW DFT in our DFT code, in r²SCAN, PBEsol and LAK (the meta-GGA of Lebeda, Aschebrock and Kümmel), all on one structure. The junction's potential comes from a slab of 207 atoms, with about 25 Å or more of each crystal, k-points that span 57 Å or more, Fermi–Dirac occupations at 300 K and no search for lower electronic states. Each crystal's potential comes from a bulk run of its own. The plane waves fade out smoothly around 390 eV in r²SCAN, 390 eV in PBEsol and 570 eV in LAK. The conductance per area, G, is averaged over the electrons' energies at 300 K, with the atoms at rest, and is summed over 1,579 inequivalent k-points in r²SCAN, which the program refined. With G₁ and G₂ the perfect crystals' ballistic conductances, the specific resistance is 1/G − (1/G₁ + 1/G₂)/2, a formula that takes the arriving electrons' directions to be randomised. 1 fΩ m² is 10⁻¹⁵ Ω m². In r²SCAN, PBEsol and LAK we left out the program's second self-consistent run, at 300 K and on refined k-points.", "structure_found_by": "The clean boundary is flat, ordered and at 0 K. 901 trials on interatomic potentials, ranked by the learned potential PET-MAD, proposed its forms, at the crystal's own composition. r²SCAN relaxed the best in a periodic bicrystal, whose boundaries are about 12 Å apart, and this is the lowest that ended soundly, or the simplest that ties with it. It was then set between two perfect crystals at r²SCAN's lattice, which were held at the offset of that bicrystal's grains, and r²SCAN relaxed the 18 Å between them again, in a slab with about 7 Å or more of each.", "tests": "On 15 ordered grain boundaries in 11 conductors, 25 Å of each crystal in the slab changed the resistance by at most 0.5%. Relaxing a region about 10 Å thicker around each of those boundaries changed its resistance by at most 2%. As a second code, SIESTA with TBtrans repeated 200 of our smaller ordered boundaries in PBEsol, on the same structures and by the same formula. Of those, 95 had a guest, and 183 were drawn at random. It gave no result on 2 more. Our DFT code's whole resistance differed from SIESTA's by a median 1.3%, and by at most 20%.", "lab_check": "We found no usable measurement of the resistance of a boundary or fault in such a compound. On elemental metals' clean boundaries this method missed its lab check, as in earlier studies, since real polycrystals resisted up to several times as much.", "results": {"r²SCAN": {"specific_resistance_fOhm_m2": 20.3, "conductance_per_fOhm_m2": 0.0429, "perfect_crystal's_ballistic_conductance_per_fOhm_m2": 0.331, "percent_of_channels_reflected": 87.0, "program's_estimate_of_the_k_sum's_error_in_the_conductance_percent": 0.9}, "PBEsol": {"specific_resistance_fOhm_m2": 17.6, "conductance_per_fOhm_m2": 0.04841, "perfect_crystal's_ballistic_conductance_per_fOhm_m2": 0.327, "percent_of_channels_reflected": 85.2, "program's_estimate_of_the_k_sum's_error_in_the_conductance_percent": 0.9}, "LAK": {"specific_resistance_fOhm_m2": 21.1, "conductance_per_fOhm_m2": 0.04146, "perfect_crystal's_ballistic_conductance_per_fOhm_m2": 0.334, "percent_of_channels_reflected": 87.6, "program's_estimate_of_the_k_sum's_error_in_the_conductance_percent": 0.9}}, "range_across_methods_as_percent_of_their_mean": 18.0, "resistivity_that_one_such_boundary_across_a_line_every_10_nm_would_add_uOhm_cm": {"r²SCAN": 203, "PBEsol": 176, "LAK": 211}, "copper_calculated_likewise": {"boundary": "Σ5 (210)[001] symmetric tilt boundary", "specific_resistance_fOhm_m2": {"r²SCAN": 0.142, "PBEsol": 0.14, "LAK": 0.146}, "this_boundary's_over_that": {"r²SCAN": 140, "PBEsol": 130, "LAK": 140}}, "the_boundary": {"about": "In r²SCAN, for the clean boundary in the periodic bicrystal. A bond joins unlike atoms within 2.7 Å. An atom is disturbed if its neighbours lie, as a root mean square, over a tenth of the shortest bond from their places in either grain.", "lattice_constants_A": [4.328, 4.328, 4.328], "energy_J_m2": 2.094, "excess_volume_A3_per_A2": 0.26, "repeat's_area_A2": 30.7, "the_boundary's_plane_is": "no mirror or glide plane", "disturbed_atoms_per_nm2": 61.9, "net_bonds_missing_per_nm2": 9.8, "shortest_distances_A": {"bicrystal": {"C–C": 1.42, "C–Ti": 2.01, "Ti–Ti": 2.75}, "bulk": {"C–C": 3.06, "C–Ti": 2.16, "Ti–Ti": 3.06}}}, "its_electrons": {"method": "r²SCAN", "percent_reflected_at_0.15_eV_below_the_Fermi_level_at_it_and_0.15_eV_above": [88, 87, 84], "least_and_most_Bader_charge_e": {"between_the_crystals": {"Ti": [1.55, 1.79], "C": [-1.88, -1.19]}, "in_the_lower_crystal": {"Ti": 1.79, "C": -1.79}}}, "structure": {"repeat_in_the_plane_A": [[3.0601, 0.0, 0.0], [-1.53, 10.0331, 0.0]], "lower_crystal": {"fills_the_heights_below_A": 2.954, "vectors_A": [[-3.0601, 0.0, 0.0], [-1.53, -10.0331, 0.0], [-1.53, -2.5666, 0.6599]], "atoms_A": [["Ti", 0.765, 1.987, 2.459], ["C", 0.765, 2.92, 6.089]]}, "atoms_between_A": [["Ti", 0.765, 9.454, 3.114], ["C", 2.295, 3.16, 3.442], ["Ti", -0.765, 6.895, 3.772], ["C", 0.765, 0.589, 4.102], ["Ti", 0.765, 4.33, 4.423], ["C", 0.765, 8.047, 4.771], ["Ti", 2.295, 1.752, 5.081], ["C", -0.765, 5.486, 5.442], ["Ti", -0.765, 9.217, 5.741], ["C", 0.765, 2.933, 6.091], ["Ti", 0.765, 6.667, 6.419], ["C", 2.295, 0.359, 6.726], ["Ti", 2.295, 4.105, 7.034], ["C", -0.765, 7.8, 7.418], ["Ti", 0.765, 1.515, 7.676], ["C", 0.765, 5.244, 8.126], ["Ti", 0.765, 8.971, 8.357], ["C", 2.295, 2.717, 8.785], ["Ti", -0.765, 6.43, 9.105], ["C", 0.765, 0.108, 9.291], ["Ti", 0.765, 3.914, 9.629], ["C", 0.765, 7.643, 10.145], ["Ti", 2.295, 1.234, 10.213], ["C", 2.295, 5.011, 10.794], ["Ti", -0.765, 8.802, 10.965], ["C", 0.765, 1.228, 11.704], ["Ti", 0.765, 6.245, 11.718], ["C", 2.295, 4.489, 12.116], ["Ti", 2.295, 0.378, 12.825], ["C", -0.765, 7.427, 12.911], ["C", -0.765, 8.826, 13.216], ["Ti", 0.765, 2.924, 13.22], ["Ti", -0.765, 5.427, 14.07], ["C", 2.295, 1.802, 14.246], ["Ti", 0.765, 7.967, 14.633], ["C", 0.765, 4.315, 14.887], ["Ti", 0.765, 0.635, 15.378], ["C", -0.765, 6.87, 15.605], ["Ti", 2.295, 3.156, 15.954], ["C", 0.765, 9.441, 16.202], ["Ti", 0.765, 5.707, 16.642], ["C", 0.765, 1.977, 16.901], ["Ti", -0.765, 8.278, 17.253], ["C", 2.295, 4.543, 17.577], ["Ti", 2.295, 0.808, 17.939], ["C", 0.765, 7.112, 18.233], ["Ti", 0.765, 3.38, 18.586], ["C", -0.765, 9.679, 18.888], ["Ti", -0.765, 5.949, 19.243], ["C", 2.295, 2.211, 19.55], ["Ti", 0.765, 8.514, 19.886], ["C", 0.765, 4.78, 20.217], ["Ti", 0.765, 1.047, 20.551], ["C", -0.765, 7.35, 20.878], ["Ti", 2.295, 3.613, 21.208]], "upper_crystal": {"fills_the_heights_above_A": 21.366, "vectors_A": [[3.0601, 0.0, 0.0], [1.53, 10.0331, 0.0], [1.53, 2.5666, 0.6599]], "atoms_A": [["Ti", 0.765, 8.046, 14.602], ["C", 0.765, 7.113, 18.232]]}}, "run_times": ["r²SCAN relaxation between two leads, in our DFT code (97 atoms): 251 s on 32 vCPUs (Intel Xeon).", "r²SCAN transmission in our DFT code (207 atoms): 219 s on one H100.", "PBEsol transmission in our DFT code (207 atoms): 205 s on one H100.", "LAK transmission in our DFT code (207 atoms): 274 s on one H100."]}